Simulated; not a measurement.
{"formula": "Na3Cr2TiSe6", "space_group": "C2/m", "property": "electric field gradients and quadrupole couplings", "method": {"name": "r²SCAN", "program": "dft", "known_error": "In our tests on 74 crystals, none a known magnet or with a U, 83 quadrupole couplings lay typically 10% from the measured ones, but small ones can be far off, and in four salts with nearly degenerate d orbitals Fe's Mössbauer splittings were mostly 1.6 to 3 times too large."}, "notes": ["The gradients are for atoms at rest. Vzz is the tensor's principal value of largest size. A coupling is the size of eQVzz/h, for the isotope's tabulated quadrupole moment Q (Stone, IAEA, INDC(NDS)-0833, 2021). A site's number counts its element's sites in the structure's order.", "The gradients are those of the magnetic state, whose order, uneven filling of the orbitals or slight distortion can give a site a gradient or an asymmetry that the structure's symmetry forbids. Where it makes a site's atoms differ, the largest is given. An NQR line leaves out the hyperfine field of that order, which would split it.", "The remaining notes are on the crystal's structure and ground state.", "r²SCAN can choose the wrong magnetic order, or give one to a crystal that really has none."], "caution": "The crystal's structure or ground state is in some doubt; see the notes after the results.", "structure": {"cell": {"a": 6.588, "b": 11.272, "c": 7.142, "beta": 107.65}, "sites": [["Na", "2a", 0, 0, 0], ["Na", "4g", 0, 0.3347, 0], ["Cr", "4h", 0, 0.1674, 0.5], ["Ti", "2d", 0, 0.5, 0.5], ["Se", "4i", 0.2273, 0, 0.7058], ["Se", "8j", 0.2399, 0.3307, 0.7069]], "relaxed_in": "r²SCAN", "starting_structure": "a calculated one from the Alexandria database"}, "values": {"sites": {"Na1": {"Vzz_1e21_V_per_m2": -0.43, "asymmetry": 0.38, "Vzz_axis": "at 24° to its shortest bond (to Se)", "isotope": "23Na", "quadrupole_coupling_size_MHz": 1.09, "highest_NQR_line_MHz": 0.558}, "Na2": {"Vzz_1e21_V_per_m2": -0.35, "asymmetry": 0.18, "Vzz_axis": "at 42° to its shortest bond (to Se)", "isotope": "23Na", "quadrupole_coupling_size_MHz": 0.871, "highest_NQR_line_MHz": 0.438}, "Cr": {"Vzz_1e21_V_per_m2": 0.7, "asymmetry": 0.09, "isotope": "53Cr", "quadrupole_coupling_size_MHz": 2.54, "highest_NQR_line_MHz": 1.27}, "Ti": {"Vzz_1e21_V_per_m2": 6.94, "asymmetry": 0.08, "isotope": "49Ti", "quadrupole_coupling_size_MHz": 41.4, "highest_NQR_line_MHz": 8.88}, "Se1": {"Vzz_1e21_V_per_m2": -7.35, "asymmetry": 0.61}, "Se2": {"Vzz_1e21_V_per_m2": -6.31, "asymmetry": 0.48}}}, "ground_state": {"method": "r²SCAN", "program": "dft", "energy_above_hull_meV_per_atom": 12, "magnetic_order": "ferromagnetic", "kind_of_order_is_decided_in_this_method": false}, "notes_on_the_results": {"notes": ["The remaining notes are on the crystal's structure and ground state.", "The magnetic order is undecided, since the lowest states are too close to rank with confidence.", "The gap depends on the order: in r²SCAN and on the same k-points, another state, with opposed spins and no net moment, has a gap that is 0.08 eV wider.", "Calculated moments can open a gap as narrow as this crystal's in one that is really a metal, as r²SCAN's do in TaSe₂, though a real gap may also be wider."]}, "run_times": {"this_property": ["r²SCAN single point with electric field gradients (12 atoms, 192 k-points, spin-polarised): 66 s on 16 vCPUs (Intel Xeon)."]}}